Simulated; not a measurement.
{"material": "amorphous Zr₀.₆Ba₀.₄O₁.₁₆N₀.₂₉ on GaN", "family": "amorphous insulators on GaN and silicon carbide", "design": {"channel": "GaN", "host": "Zr", "guest": "Ba", "share": 0.4, "nitrogen": 0.2}, "what": "one cell of amorphous Zr₀.₆Ba₀.₄O₁.₁₆N₀.₂₉", "formula": "Ba16Zr24N12O46", "method": "Quenched from the melt with the learned potential PET-MAD, which also gave the vibrations, and relaxed with its cell in r²SCAN (our DFT code). The gap with vibrations is from one snapshot, so its difference from the gap at rest is noisy. A gap is at Γ. It passes over one filled level for every 20 anions, and up to as many empty ones that are spread over fewer than ten atoms. The optical permittivity is from r²SCAN in VASP.", "check_against_measurements": {"summary": "Barriers for holes were compared with 18 photoemission values from three groups, mostly of simple oxides on GaN. A change of insulator within one group's values was 0.63 eV off, against 1.03 eV for predicting no change, but among the metal oxides alone it was hardly better than predicting no change. Barriers for electrons failed the same check (1.6 eV off, no better than no change), and oxynitrides, the interface's own dipole and the other properties are unchecked.", "properties": {"barrier for holes": {"bar": "missed, with an error in a change of 0.63 eV, where 0.5 was allowed and predicting no change gives 1.03", "least_change_taken_as_resolved": "0.65 eV"}}, "failed": {"barrier for electrons": "an error in a change of 1.63 eV, against a bar of 0.50 and 1.60 for predicting no change"}}, "known_limit": "Against 12 measured cases on GaN and SiC, ten of this method's conduction edges were within about 0.8 eV, as often high as low. MgO's was about 3 eV too low, and that of an oxide of Al and Ti 1.5 eV too high. So a change in the barrier for electrons between insulators was no better than predicting none.", "caveats": ["By our own rule, a cell is partly crystallised if its cations' strongest Bragg peak is over half a perfect crystal's. Glassy ones have 0.15 to 0.4 of it, and some lie between.", "The hybrid's gaps of these glasses can miss those of real films by about 2 eV either way. Silica's is 9.9 eV against a measured 8.9 (Afanas'ev and Stesmans, 2000), and MgO's barriers on GaN are 2.3 eV for holes and 0.1 for electrons, against a measured 1.2 and 2.8 (Supardan and colleagues, 2019)."], "quench_ps": 14.1, "partly_crystallised": false, "density_g_cm3": 4.952, "optical_permittivity_zz": 4.159, "gap_ev": {"r2scan": 3.161, "hse06": 3.872, "dielectric_dependent_pbe0": 4.534, "dielectric_dependent_pbe0_with_vibrations": 4.489}, "cations": {"Ba": {"anions_around": 5.625, "median_bond_angstrom": 2.734}, "Zr": {"anions_around": 5.542, "median_bond_angstrom": 2.112}}, "largest_force_left_ev_angstrom": 0.048, "structure_from_learned_potential": {"lattice_angstrom": [[12.137, 0.0, 0.0], [0.0, 12.137, 0.0], [0.0, 0.0, 12.137]], "sites_fractional": [["N", 0.4096, 0.5228, 0.2774], ["Ba", 0.953, 0.5921, 0.3297], ["Zr", 0.6348, 0.1815, 0.5763], ["Ba", 0.3961, 0.6117, 0.6396], ["O", 0.7533, 0.5949, 0.2312], ["O", 0.4064, 0.2244, 0.864], ["Zr", 0.5559, 0.2745, 0.1008], ["Ba", 0.834, 0.8753, 0.5414], ["Ba", 0.8826, 0.5864, 0.0113], ["Zr", 0.535, 0.9214, 0.7225], ["O", 0.2338, 0.9799, 0.5273], ["N", 0.3742, 0.4343, 0.5167], ["Ba", 0.384, 0.7607, 0.2538], ["Zr", 0.4506, 0.5256, 0.1141], ["O", 0.6074, 0.6005, 0.6646], ["O", 0.4724, 0.2673, 0.2671], ["O", 0.3223, 0.7738, 0.4508], ["O", 0.644, 0.9118, 0.1058], ["Zr", 0.5487, 0.9413, 0.4076], ["O", 0.1818, 0.6968, 0.2802], ["Zr", 0.3148, 0.2079, 0.0102], ["Ba", 0.0634, 0.2879, 0.1908], ["O", 0.6827, 0.8556, 0.7044], ["O", 0.7814, 0.5564, 0.831], ["N", 0.652, 0.8205, 0.3447], ["Zr", 0.3546, 0.0891, 0.5732], ["O", 0.4061, 0.3622, 0.0547], ["O", 0.3826, 0.4436, 0.7521], ["N", 0.2771, 0.2334, 0.5921], ["Ba", 0.5903, 0.4488, 0.8541], ["O", 0.0474, 0.3218, 0.5265], ["O", 0.0646, 0.6128, 0.9021], ["Zr", 0.6882, 0.7532, 0.1873], ["O", 0.8627, 0.4785, 0.5068], ["N", 0.1976, 0.7364, 0.6286], ["O", 0.9569, 0.0423, 0.7004], ["Ba", 0.2383, 0.4721, 0.9142], ["O", 0.418, 0.0751, 0.4187], ["O", 0.4649, 0.9651, 0.2459], ["N", 0.4312, 0.801, 0.7857], ["Zr", 0.4144, 0.3281, 0.6425], ["Zr", 0.1586, 0.71, 0.4579], ["O", 0.5403, 0.9951, 0.8891], ["Zr", 0.5537, 0.1643, 0.8349], ["O", 0.6983, 0.2535, 0.1874], ["Ba", 0.6929, 0.5962, 0.468], ["O", 0.6544, 0.7439, 0.9032], ["O", 0.8448, 0.7017, 0.6528], ["Ba", 0.0699, 0.1044, 0.5236], ["O", 0.6031, 0.4426, 0.1072], ["O", 0.2527, 0.158, 0.1791], ["Zr", 0.7136, 0.6859, 0.7494], ["N", 0.7978, 0.2395, 0.5753], ["O", 0.5052, 0.0903, 0.6612], ["O", 0.486, 0.8906, 0.557], ["O", 0.877, 0.387, 0.3017], ["N", 0.1574, 0.5416, 0.4407], ["O", 0.8837, 0.1193, 0.0495], ["Ba", 0.0658, 0.1064, 0.902], ["N", 0.6444, 0.2421, 0.9539], ["O", 0.6989, 0.0957, 0.7401], ["N", 0.4598, 0.1311, 0.094], ["O", 0.9391, 0.1739, 0.3689], ["O", 0.8401, 0.394, 0.0757], ["Zr", 0.3064, 0.9182, 0.8754], ["Zr", 0.8463, 0.1632, 0.7191], ["Zr", 0.2245, 0.5283, 0.2661], ["Zr", 0.4967, 0.9701, 0.0704], ["N", 0.3871, 0.8509, 0.0185], ["Ba", 0.147, 0.7302, 0.0593], ["Zr", 0.3893, 0.1265, 0.2567], ["O", 0.6306, 0.4316, 0.3574], ["Ba", 0.04, 0.7595, 0.7529], ["O", 0.1689, 0.2769, 0.9852], ["Ba", 0.7943, 0.082, 0.2524], ["O", 0.2696, 0.062, 0.9464], ["Ba", 0.7684, 0.9243, 0.9469], ["Zr", 0.8132, 0.2563, 0.9891], ["O", 0.575, 0.2869, 0.7139], ["Zr", 0.2072, 0.3854, 0.485], ["N", 0.8937, 0.2652, 0.8412], ["O", 0.829, 0.7821, 0.1078], ["O", 0.2341, 0.3573, 0.3291], ["O", 0.288, 0.5828, 0.1028], ["O", 0.5437, 0.6838, 0.1171], ["O", 0.3321, 0.9843, 0.7177], ["Zr", 0.3094, 0.8507, 0.6002], ["O", 0.0855, 0.4976, 0.1853], ["O", 0.5238, 0.2731, 0.505], ["O", 0.4439, 0.5813, 0.9393], ["Zr", 0.8958, 0.3204, 0.4562], ["Zr", 0.4923, 0.7343, 0.9391], ["Ba", 0.9225, 0.4679, 0.7062], ["O", 0.1546, 0.8699, 0.89], ["Zr", 0.4684, 0.3952, 0.3752], ["O", 0.005, 0.7701, 0.4558], ["O", 0.6594, 0.0493, 0.4608], ["Zr", 0.7365, 0.4222, 0.2203]]}, "structure_after_r2scan": {"lattice_angstrom": [[12.043, 0.578, 0.101], [0.578, 12.554, 0.17], [0.101, 0.17, 11.763]], "sites_fractional": [["N", 0.4044, 0.5231, 0.2759], ["Ba", 0.938, 0.5965, 0.3389], ["Zr", 0.6398, 0.1659, 0.5682], ["Ba", 0.3831, 0.6081, 0.6688], ["O", 0.7443, 0.5861, 0.2233], ["O", 0.407, 0.2197, 0.8434], ["Zr", 0.5588, 0.2733, 0.102], ["Ba", 0.8187, 0.8614, 0.5266], ["Ba", 0.8794, 0.5811, 0.005], ["Zr", 0.5275, 0.9181, 0.721], ["O", 0.2447, 0.9909, 0.5118], ["N", 0.3696, 0.4326, 0.5279], ["Ba", 0.3808, 0.7631, 0.2524], ["Zr", 0.4474, 0.5253, 0.1063], ["O", 0.5994, 0.6055, 0.6671], ["O", 0.4737, 0.2679, 0.2665], ["O", 0.3282, 0.7582, 0.4589], ["O", 0.6103, 0.8748, 0.0806], ["Zr", 0.5507, 0.9418, 0.3969], ["O", 0.1851, 0.6999, 0.2851], ["Zr", 0.3243, 0.2132, 0.9991], ["Ba", 0.0642, 0.3033, 0.1904], ["O", 0.6814, 0.8488, 0.7132], ["O", 0.7882, 0.5408, 0.8173], ["N", 0.6499, 0.8074, 0.342], ["Zr", 0.3575, 0.0913, 0.5742], ["O", 0.4064, 0.3614, 0.0446], ["O", 0.383, 0.4339, 0.765], ["N", 0.2777, 0.2367, 0.5946], ["Ba", 0.6059, 0.438, 0.8428], ["O", 0.0428, 0.3384, 0.5383], ["O", 0.0563, 0.634, 0.8971], ["Zr", 0.6831, 0.7449, 0.1809], ["O", 0.8414, 0.4801, 0.5136], ["N", 0.188, 0.7618, 0.6348], ["O", 0.9678, 0.0392, 0.7173], ["Ba", 0.228, 0.4781, 0.9211], ["O", 0.4308, 0.0845, 0.4179], ["O", 0.4534, 0.9669, 0.2412], ["N", 0.4315, 0.8029, 0.7871], ["Zr", 0.4145, 0.3186, 0.6556], ["Zr", 0.1553, 0.7107, 0.4643], ["O", 0.5431, 0.9903, 0.8848], ["Zr", 0.5651, 0.1552, 0.8372], ["O", 0.7105, 0.2562, 0.1847], ["Ba", 0.6551, 0.59, 0.4581], ["O", 0.6687, 0.7229, 0.9101], ["O", 0.8512, 0.6955, 0.6536], ["Ba", 0.0763, 0.1202, 0.5389], ["O", 0.6011, 0.4354, 0.0941], ["O", 0.2554, 0.1738, 0.1743], ["Zr", 0.7142, 0.6747, 0.7461], ["N", 0.8014, 0.2177, 0.5599], ["O", 0.5093, 0.0855, 0.6591], ["O", 0.4854, 0.8948, 0.5482], ["O", 0.8756, 0.394, 0.3042], ["N", 0.1457, 0.5492, 0.4558], ["O", 0.9148, 0.1359, 0.0762], ["Ba", 0.0712, 0.1111, 0.9171], ["N", 0.6516, 0.2313, 0.9532], ["O", 0.7074, 0.085, 0.7395], ["N", 0.4731, 0.1351, 0.0904], ["O", 0.9693, 0.1968, 0.3694], ["O", 0.8431, 0.393, 0.0704], ["Zr", 0.2996, 0.9138, 0.8784], ["Zr", 0.848, 0.1573, 0.7232], ["Zr", 0.2218, 0.5362, 0.2671], ["Zr", 0.471, 0.9713, 0.0583], ["N", 0.3792, 0.8429, 0.0218], ["Ba", 0.1214, 0.7374, 0.066], ["Zr", 0.3933, 0.1361, 0.2534], ["O", 0.6245, 0.4231, 0.3548], ["Ba", 0.0257, 0.7991, 0.7578], ["O", 0.174, 0.2842, 0.973], ["Ba", 0.8273, 0.1032, 0.2777], ["O", 0.3068, 0.0531, 0.9612], ["Ba", 0.7541, 0.9049, 0.9325], ["Zr", 0.8176, 0.2532, 0.0007], ["O", 0.5828, 0.2735, 0.712], ["Zr", 0.2066, 0.39, 0.4937], ["N", 0.8961, 0.2488, 0.8467], ["O", 0.8289, 0.7713, 0.1099], ["O", 0.2419, 0.3704, 0.3332], ["O", 0.2784, 0.5819, 0.0966], ["O", 0.5357, 0.6678, 0.1198], ["O", 0.3291, 0.9854, 0.7156], ["Zr", 0.3073, 0.8553, 0.5918], ["O", 0.0786, 0.5155, 0.1873], ["O", 0.5248, 0.2671, 0.5039], ["O", 0.4499, 0.5878, 0.9296], ["Zr", 0.8925, 0.3295, 0.4644], ["Zr", 0.5, 0.7307, 0.9472], ["Ba", 0.9557, 0.5012, 0.6867], ["O", 0.1429, 0.8897, 0.9051], ["Zr", 0.4614, 0.3912, 0.3781], ["O", 0.9997, 0.7743, 0.4476], ["O", 0.6672, 0.0347, 0.4499], ["Zr", 0.7338, 0.4218, 0.2155]]}, "run_times": ["r²SCAN and HSE06 on the channel's crystal in our DFT code (4 atoms): 11 s on 16 vCPUs (Intel Xeon).", "melt, quench and vibrations of the glass with PET-MAD, 6 runs (98 atoms): 1,295 to 1,901 s each on 4 vCPUs (AMD EPYC).", "r²SCAN relaxation of the glass in our DFT code, 6 runs (98 atoms): 271 to 665 s each on 16 vCPUs (Intel Xeon).", "levels of the glass in our DFT code, once with HSE06 and twice with dielectric-dependent PBE0, 6 runs (98 atoms): 406 to 745 s each on 16 vCPUs (Intel Xeon).", "melt and quench of the insulator on the channel with PET-MAD, 10 runs (279 atoms): 541 to 3,741 s each on 16 vCPUs (AMD EPYC, Intel Xeon).", "r²SCAN relaxation of the stack in our DFT code, 10 runs (369 atoms): 505 to 1,598 s each on 16 vCPUs (Intel Xeon)."]}